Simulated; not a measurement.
{"material": "amorphous Ho₀.₆Al₀.₄O₁.₅ on GaN", "family": "amorphous insulators on GaN and silicon carbide", "design": {"channel": "GaN", "host": "Ho", "guest": "Al", "share": 0.4, "nitrogen": 0}, "what": "one periodic stack of amorphous Ho₀.₆Al₀.₄O₁.₅ and GaN(0001), with two interfaces", "formula": "Al18Ga120Ho26H18N120O75", "method": "Quenched from the melt with the learned potential PET-MAD, and partly relaxed in r²SCAN (our DFT code) with the channel's inner planes held. The barriers use this stack's line-up, HSE06 edges for the channel, and dielectric-dependent PBE0 edges for the vibrating glass. The channel is two mirrored halves, whose backs are capped with hydrogen and face each other across a gap.", "check_against_measurements": {"summary": "Barriers for holes were compared with 18 photoemission values from three groups, mostly of simple oxides on GaN. A change of insulator within one group's values was 0.63 eV off, against 1.03 eV for predicting no change, but among the metal oxides alone it was hardly better than predicting no change. Barriers for electrons failed the same check (1.6 eV off, no better than no change), and oxynitrides, the interface's own dipole and the other properties are unchecked.", "properties": {"barrier for holes": {"bar": "missed, with an error in a change of 0.63 eV, where 0.5 was allowed and predicting no change gives 1.03", "least_change_taken_as_resolved": "0.65 eV"}}, "failed": {"barrier for electrons": "an error in a change of 1.63 eV, against a bar of 0.50 and 1.60 for predicting no change"}}, "known_limit": "Against 12 measured cases on GaN and SiC, ten of this method's conduction edges were within about 0.8 eV, as often high as low. MgO's was about 3 eV too low, and that of an oxide of Al and Ti 1.5 eV too high. So a change in the barrier for electrons between insulators was no better than predicting none. Where our DFT code holds a lanthanide's 4f shell in the core, it uses pslibrary's PAW files with an added f projector. That projector was set by agreement with VASP, so a repeat in VASP isn't wholly independent.", "caveats": ["The learned potential treated Ho as Y. DFT has Ho with its 4f shell in the core, so the edges leave out any 4f levels.", "By our own rule, a cell is partly crystallised if its cations' strongest Bragg peak is over half a perfect crystal's. Glassy ones have 0.15 to 0.4 of it, and some lie between.", "The hybrid's gaps of these glasses can miss those of real films by about 2 eV either way. Silica's is 9.9 eV against a measured 8.9 (Afanas'ev and Stesmans, 2000), and MgO's barriers on GaN are 2.3 eV for holes and 0.1 for electrons, against a measured 1.2 and 2.8 (Supardan and colleagues, 2019)."], "quench_ps": 13.8, "partly_crystallised": false, "strongest_bragg_peak_of_the_cations": 0.347, "barriers_ev": {"electrons": 2.319, "holes": 0.667}, "r2scan_gap_at_one_k_point_ev": 1.928, "largest_force_left_ev_angstrom": 0.065, "structure_from_learned_potential": {"lattice_angstrom": [[9.567, 5.524, 0.0], [-9.567, 5.524, 0.0], [0.0, 0.0, 45.941]], "sites_fractional": [["Ga", 0.996, 0.4998, 0.6093], ["Ga", 0.1669, 0.833, 0.6033], ["Ga", 0.0019, 0.0006, 0.6137], ["Ga", 0.1625, 0.3304, 0.6115], ["Ga", 0.3339, 0.6668, 0.6122], ["Ga", 0.3311, 0.1669, 0.6138], ["Ga", 0.5042, 0.503, 0.6093], ["Ga", 0.6682, 0.8363, 0.6083], ["Ga", 0.5012, 0.0025, 0.6141], ["Ga", 0.6667, 0.3335, 0.612], ["Ga", 0.8329, 0.6682, 0.6076], ["Ga", 0.8383, 0.1677, 0.6116], ["N", 0.1673, 0.6658, 0.5964], ["N", 0.335, 0.0021, 0.5982], ["N", 0.167, 0.1662, 0.5974], ["N", 0.333, 0.4999, 0.5976], ["N", 0.4978, 0.8359, 0.5976], ["N", 0.4993, 0.3314, 0.5977], ["N", 0.6675, 0.6687, 0.5948], ["N", 0.8373, 0.0014, 0.5967], ["N", 0.6669, 0.1661, 0.5982], ["N", 0.8302, 0.4995, 0.5957], ["N", 0.001, 0.8346, 0.5962], ["N", 0.0009, 0.3363, 0.5964], ["Ga", 0.167, 0.6648, 0.5534], ["Ga", 0.3363, 0.003, 0.5542], ["Ga", 0.1669, 0.1666, 0.5551], ["Ga", 0.3328, 0.4996, 0.5547], ["Ga", 0.4993, 0.834, 0.5547], ["Ga", 0.5001, 0.3328, 0.5548], ["Ga", 0.6661, 0.6667, 0.5531], ["Ga", 0.8347, 0.0009, 0.5544], ["Ga", 0.6671, 0.1666, 0.5552], ["Ga", 0.8323, 0.499, 0.5537], ["Ga", 0.9988, 0.8344, 0.5533], ["Ga", 0.0001, 0.333, 0.5542], ["N", 0.0, 0.5, 0.5403], ["N", 0.1667, 0.8333, 0.5403], ["N", 0.0, 0.0, 0.5403], ["N", 0.1667, 0.3333, 0.5403], ["N", 0.3333, 0.6667, 0.5403], ["N", 0.3333, 0.1667, 0.5403], ["N", 0.5, 0.5, 0.5403], ["N", 0.6667, 0.8333, 0.5403], ["N", 0.5, 0.0, 0.5403], ["N", 0.6667, 0.3333, 0.5403], ["N", 0.8333, 0.6667, 0.5403], ["N", 0.8333, 0.1667, 0.5403], ["Ga", 0.0, 0.5, 0.4977], ["Ga", 0.1667, 0.8333, 0.4977], ["Ga", 0.0, 0.0, 0.4977], ["Ga", 0.1667, 0.3333, 0.4977], ["Ga", 0.3333, 0.6667, 0.4977], ["Ga", 0.3333, 0.1667, 0.4977], ["Ga", 0.5, 0.5, 0.4977], ["Ga", 0.6667, 0.8333, 0.4977], ["Ga", 0.5, 0.0, 0.4977], ["Ga", 0.6667, 0.3333, 0.4977], ["Ga", 0.8333, 0.6667, 0.4977], ["Ga", 0.8333, 0.1667, 0.4977], ["N", 0.1667, 0.6667, 0.4837], ["N", 0.3333, 1.0, 0.4837], ["N", 0.1667, 0.1667, 0.4837], ["N", 0.3333, 0.5, 0.4837], ["N", 0.5, 0.8333, 0.4837], ["N", 0.5, 0.3333, 0.4837], ["N", 0.6667, 0.6667, 0.4837], ["N", 0.8333, 1.0, 0.4837], ["N", 0.6667, 0.1667, 0.4837], ["N", 0.8333, 0.5, 0.4837], ["N", 0.0, 0.8333, 0.4837], ["N", 1.0, 0.3333, 0.4837], ["Ga", 0.1667, 0.6667, 0.4411], ["Ga", 0.3333, 1.0, 0.4411], ["Ga", 0.1667, 0.1667, 0.4411], ["Ga", 0.3333, 0.5, 0.4411], ["Ga", 0.5, 0.8333, 0.4411], ["Ga", 0.5, 0.3333, 0.4411], ["Ga", 0.6667, 0.6667, 0.4411], ["Ga", 0.8333, 1.0, 0.4411], ["Ga", 0.6667, 0.1667, 0.4411], ["Ga", 0.8333, 0.5, 0.4411], ["Ga", 0.0, 0.8333, 0.4411], ["Ga", 1.0, 0.3333, 0.4411], ["N", 0.0, 0.5, 0.4272], ["N", 0.1667, 0.8333, 0.4272], ["N", 0.0, 0.0, 0.4272], ["N", 0.1667, 0.3333, 0.4272], ["N", 0.3333, 0.6667, 0.4272], ["N", 0.3333, 0.1667, 0.4272], ["N", 0.5, 0.5, 0.4272], ["N", 0.6667, 0.8333, 0.4272], ["N", 0.5, 0.0, 0.4272], ["N", 0.6667, 0.3333, 0.4272], ["N", 0.8333, 0.6667, 0.4272], ["N", 0.8333, 0.1667, 0.4272], ["Ga", 0.0, 0.5, 0.3846], ["Ga", 0.1667, 0.8333, 0.3846], ["Ga", 0.0, 0.0, 0.3846], ["Ga", 0.1667, 0.3333, 0.3846], ["Ga", 0.3333, 0.6667, 0.3846], ["Ga", 0.3333, 0.1667, 0.3846], ["Ga", 0.5, 0.5, 0.3846], ["Ga", 0.6667, 0.8333, 0.3846], ["Ga", 0.5, 0.0, 0.3846], ["Ga", 0.6667, 0.3333, 0.3846], ["Ga", 0.8333, 0.6667, 0.3846], ["Ga", 0.8333, 0.1667, 0.3846], ["N", 0.1667, 0.6667, 0.3707], ["N", 0.3333, 1.0, 0.3707], ["N", 0.1667, 0.1667, 0.3707], ["N", 0.3333, 0.5, 0.3707], ["N", 0.5, 0.8333, 0.3707], ["N", 0.5, 0.3333, 0.3707], ["N", 0.6667, 0.6667, 0.3707], ["N", 0.8333, 1.0, 0.3707], ["N", 0.6667, 0.1667, 0.3707], ["N", 0.8333, 0.5, 0.3707], ["N", 0.0, 0.8333, 0.3707], ["N", 1.0, 0.3333, 0.3707], ["H", 0.3333, 1.0, 0.3485], ["H", 0.1667, 0.1667, 0.3485], ["H", 0.3333, 0.5, 0.3485], ["H", 0.5, 0.8333, 0.3485], ["H", 0.6667, 0.6667, 0.3485], ["H", 0.6667, 0.1667, 0.3485], ["H", 0.8333, 0.5, 0.3485], ["H", 0.0, 0.8333, 0.3485], ["H", 1.0, 0.3333, 0.3485], ["Ga", 0.0011, 0.4978, 0.0036], ["Ga", 0.1688, 0.8339, 0.9988], ["Ga", 0.0001, 0.9952, 0.9991], ["Ga", 0.1691, 0.3323, 0.0031], ["Ga", 0.3363, 0.6658, 0.0012], ["Ga", 0.339, 0.1651, 0.9971], ["Ga", 0.5024, 0.4973, 0.0008], ["Ga", 0.6687, 0.8328, 0.9986], ["Ga", 0.501, 0.9963, 0.0027], ["Ga", 0.6668, 0.3328, 0.0023], ["Ga", 0.8368, 0.6649, 0.0003], ["Ga", 0.8355, 0.1655, 0.0001], ["N", 0.1701, 0.6676, 0.0138], ["N", 0.3333, 0.9982, 0.0137], ["N", 0.1697, 0.1633, 0.0124], ["N", 0.3369, 0.4999, 0.0149], ["N", 0.503, 0.8299, 0.0148], ["N", 0.4972, 0.3301, 0.0146], ["N", 0.6698, 0.6667, 0.0128], ["N", 0.8346, 0.9984, 0.0132], ["N", 0.6696, 0.1653, 0.0142], ["N", 0.8345, 0.4987, 0.0153], ["N", 0.0018, 0.8312, 0.014], ["N", 0.0004, 0.3304, 0.0152], ["Ga", 0.1679, 0.668, 0.0567], ["Ga", 0.3326, 0.0001, 0.0563], ["Ga", 0.1676, 0.1653, 0.0559], ["Ga", 0.3343, 0.5005, 0.0571], ["Ga", 0.5009, 0.8327, 0.057], ["Ga", 0.4986, 0.3323, 0.0567], ["Ga", 0.6673, 0.6672, 0.0561], ["Ga", 0.8334, 0.9995, 0.0561], ["Ga", 0.6676, 0.1667, 0.0568], ["Ga", 0.8332, 0.5002, 0.0574], ["Ga", 0.0004, 0.8331, 0.0563], ["Ga", 0.9995, 0.3323, 0.0574], ["N", 0.0, 0.5, 0.0705], ["N", 0.1667, 0.8333, 0.0705], ["N", 0.0, 0.0, 0.0705], ["N", 0.1667, 0.3333, 0.0705], ["N", 0.3333, 0.6667, 0.0705], ["N", 0.3333, 0.1667, 0.0705], ["N", 0.5, 0.5, 0.0705], ["N", 0.6667, 0.8333, 0.0705], ["N", 0.5, 0.0, 0.0705], ["N", 0.6667, 0.3333, 0.0705], ["N", 0.8333, 0.6667, 0.0705], ["N", 0.8333, 0.1667, 0.0705], ["Ga", 0.0, 0.5, 0.1131], ["Ga", 0.1667, 0.8333, 0.1131], ["Ga", 0.0, 0.0, 0.1131], ["Ga", 0.1667, 0.3333, 0.1131], ["Ga", 0.3333, 0.6667, 0.1131], ["Ga", 0.3333, 0.1667, 0.1131], ["Ga", 0.5, 0.5, 0.1131], ["Ga", 0.6667, 0.8333, 0.1131], ["Ga", 0.5, 0.0, 0.1131], ["Ga", 0.6667, 0.3333, 0.1131], ["Ga", 0.8333, 0.6667, 0.1131], ["Ga", 0.8333, 0.1667, 0.1131], ["N", 0.1667, 0.6667, 0.127], ["N", 0.3333, 1.0, 0.127], ["N", 0.1667, 0.1667, 0.127], ["N", 0.3333, 0.5, 0.127], ["N", 0.5, 0.8333, 0.127], ["N", 0.5, 0.3333, 0.127], ["N", 0.6667, 0.6667, 0.127], ["N", 0.8333, 1.0, 0.127], ["N", 0.6667, 0.1667, 0.127], ["N", 0.8333, 0.5, 0.127], ["N", 0.0, 0.8333, 0.127], ["N", 1.0, 0.3333, 0.127], ["Ga", 0.1667, 0.6667, 0.1696], ["Ga", 0.3333, 1.0, 0.1696], ["Ga", 0.1667, 0.1667, 0.1696], ["Ga", 0.3333, 0.5, 0.1696], ["Ga", 0.5, 0.8333, 0.1696], ["Ga", 0.5, 0.3333, 0.1696], ["Ga", 0.6667, 0.6667, 0.1696], ["Ga", 0.8333, 1.0, 0.1696], ["Ga", 0.6667, 0.1667, 0.1696], ["Ga", 0.8333, 0.5, 0.1696], ["Ga", 0.0, 0.8333, 0.1696], ["Ga", 1.0, 0.3333, 0.1696], ["N", 0.0, 0.5, 0.1835], ["N", 0.1667, 0.8333, 0.1835], ["N", 0.0, 0.0, 0.1835], ["N", 0.1667, 0.3333, 0.1835], ["N", 0.3333, 0.6667, 0.1835], ["N", 0.3333, 0.1667, 0.1835], ["N", 0.5, 0.5, 0.1835], ["N", 0.6667, 0.8333, 0.1835], ["N", 0.5, 0.0, 0.1835], ["N", 0.6667, 0.3333, 0.1835], ["N", 0.8333, 0.6667, 0.1835], ["N", 0.8333, 0.1667, 0.1835], ["Ga", 0.0, 0.5, 0.2261], ["Ga", 0.1667, 0.8333, 0.2261], ["Ga", 0.0, 0.0, 0.2261], ["Ga", 0.1667, 0.3333, 0.2261], ["Ga", 0.3333, 0.6667, 0.2261], ["Ga", 0.3333, 0.1667, 0.2261], ["Ga", 0.5, 0.5, 0.2261], ["Ga", 0.6667, 0.8333, 0.2261], ["Ga", 0.5, 0.0, 0.2261], ["Ga", 0.6667, 0.3333, 0.2261], ["Ga", 0.8333, 0.6667, 0.2261], ["Ga", 0.8333, 0.1667, 0.2261], ["N", 0.1667, 0.6667, 0.2401], ["N", 0.3333, 1.0, 0.2401], ["N", 0.1667, 0.1667, 0.2401], ["N", 0.3333, 0.5, 0.2401], ["N", 0.5, 0.8333, 0.2401], ["N", 0.5, 0.3333, 0.2401], ["N", 0.6667, 0.6667, 0.2401], ["N", 0.8333, 1.0, 0.2401], ["N", 0.6667, 0.1667, 0.2401], ["N", 0.8333, 0.5, 0.2401], ["N", 0.0, 0.8333, 0.2401], ["N", 1.0, 0.3333, 0.2401], ["H", 0.3333, 1.0, 0.2623], ["H", 0.1667, 0.1667, 0.2623], ["H", 0.3333, 0.5, 0.2623], ["H", 0.5, 0.8333, 0.2623], ["H", 0.6667, 0.6667, 0.2623], ["H", 0.6667, 0.1667, 0.2623], ["H", 0.8333, 0.5, 0.2623], ["H", 0.0, 0.8333, 0.2623], ["H", 1.0, 0.3333, 0.2623], ["O", 0.7757, 0.4663, 0.8122], ["O", 0.5513, 0.098, 0.7146], ["O", 0.514, 0.605, 0.8728], ["O", 0.1277, 0.2787, 0.7823], ["O", 0.8166, 0.6578, 0.6483], ["O", 0.5233, 0.9498, 0.847], ["O", 0.9748, 0.0253, 0.8127], ["O", 0.8699, 0.1894, 0.9595], ["O", 0.1858, 0.866, 0.8145], ["Ho", 0.9017, 0.3512, 0.8241], ["Al", 0.8914, 0.417, 0.8993], ["O", 0.0117, 0.9863, 0.6523], ["Ho", 0.6876, 0.4471, 0.8554], ["O", 0.3056, 0.4558, 0.9126], ["O", 0.0622, 0.139, 0.9103], ["Al", 0.3398, 0.4986, 0.9478], ["O", 0.6527, 0.6922, 0.7002], ["Al", 0.5371, 0.6121, 0.8333], ["Ho", 0.1412, 0.5013, 0.677], ["O", 0.9866, 0.5248, 0.6488], ["O", 0.6585, 0.8113, 0.6478], ["O", 0.7442, 0.1279, 0.8132], ["Al", 0.4161, 0.1741, 0.8688], ["Ho", 0.2637, 0.7219, 0.7382], ["Al", 0.5751, 0.0903, 0.8227], ["O", 0.4899, 0.494, 0.96], ["O", 0.7245, 0.9877, 0.6952], ["O", 0.5572, 0.2181, 0.8442], ["O", 0.8537, 0.2785, 0.7157], ["Ho", 0.1614, 0.0192, 0.9292], ["O", 0.9336, 0.3517, 0.7746], ["Al", 0.1166, 0.4329, 0.7821], ["O", 0.6764, 0.3483, 0.7513], ["Ho", 0.3757, 0.0917, 0.6955], ["Ho", 0.5529, 0.3461, 0.7899], ["O", 0.4266, 0.3037, 0.7117], ["O", 0.8221, 0.5446, 0.6997], ["O", 0.9734, 0.5968, 0.9117], ["Ho", 0.2838, 0.7264, 0.8199], ["O", 0.9897, 0.9765, 0.9592], ["O", 0.2601, 0.8044, 0.8648], ["O", 0.1054, 0.1741, 0.7232], ["Al", 0.3816, 0.4319, 0.8824], ["O", 0.5295, 0.5229, 0.6496], ["O", 0.2519, 0.0775, 0.8524], ["Ho", 0.9731, 0.0481, 0.7616], ["O", 0.7739, 0.9048, 0.8883], ["O", 0.5126, 0.4463, 0.8284], ["O", 0.2643, 0.5416, 0.7612], ["Ho", 0.9524, 0.7151, 0.797], ["O", 0.8303, 0.6425, 0.7537], ["Al", 0.695, 0.7351, 0.8767], ["O", 0.4516, 0.6756, 0.8139], ["O", 0.3801, 0.8328, 0.7783], ["Ho", 0.3506, 0.3664, 0.6731], ["O", 0.6624, 0.848, 0.9578], ["Ho", 0.6656, 0.4921, 0.9339], ["Ho", 0.1833, 0.1997, 0.8214], ["Al", 0.0165, 0.35, 0.9484], ["O", 0.0009, 0.3504, 0.9101], ["O", 0.8627, 0.175, 0.6507], ["O", 0.3202, 0.1998, 0.7842], ["O", 0.978, 0.7338, 0.848], ["Ho", 0.2865, 0.9862, 0.7752], ["O", 0.8837, 0.4472, 0.8634], ["Ho", 0.639, 0.5037, 0.7264], ["O", 0.3492, 0.1431, 0.9569], ["O", 0.6467, 0.3328, 0.9633], ["O", 0.0897, 0.6141, 0.7089], ["O", 0.7228, 0.9106, 0.7572], ["Al", 0.6775, 0.6771, 0.6627], ["O", 0.1442, 0.8132, 0.9585], ["Al", 0.9531, 0.7053, 0.8853], ["O", 0.1744, 0.3731, 0.9634], ["Ho", 0.5074, 0.7138, 0.7682], ["O", 0.0071, 0.4973, 0.9623], ["O", 0.3673, 0.6665, 0.96], ["O", 0.0765, 0.6609, 0.7679], ["Ho", 0.8519, 0.0089, 0.9304], ["O", 0.0833, 0.8746, 0.8937], ["Al", 0.0074, 0.6496, 0.9481], ["O", 0.1566, 0.3296, 0.6516], ["Al", 0.5005, 0.8317, 0.9455], ["O", 0.4798, 0.7782, 0.723], ["Al", 0.8363, 0.519, 0.6633], ["O", 0.1244, 0.5021, 0.817], ["O", 0.3207, 0.6684, 0.6523], ["Al", 0.1582, 0.8848, 0.8534], ["O", 0.4722, 0.337, 0.8877], ["Ho", 0.9998, 0.7893, 0.7248], ["O", 0.9009, 0.9127, 0.7169], ["O", 0.7151, 0.3404, 0.9096], ["Al", 0.72, 0.862, 0.7194], ["Al", 0.426, 0.9105, 0.8801], ["O", 0.2435, 0.9196, 0.7254], ["O", 0.2834, 0.4677, 0.7038], ["Ho", 0.91, 0.4782, 0.7401], ["Ho", 0.285, 0.352, 0.7443], ["O", 0.2286, 0.3335, 0.8622], ["O", 0.414, 0.0584, 0.8955], ["O", 0.848, 0.639, 0.9601], ["O", 0.6985, 0.3523, 0.6521], ["Ho", 0.7136, 0.1843, 0.6795], ["O", 0.3397, 0.1742, 0.6536], ["O", 0.7138, 0.7477, 0.8381], ["O", 0.5028, 0.9762, 0.963], ["O", 0.7665, 0.6354, 0.8919], ["O", 0.5004, 0.8748, 0.9098], ["Ho", 0.6865, 0.1546, 0.7524], ["Ho", 0.8064, 0.9993, 0.8399], ["Ho", 0.5085, 0.831, 0.677], ["O", 0.5119, 0.5081, 0.7628], ["O", 0.5013, 0.0077, 0.655], ["O", 0.0517, 0.9076, 0.7665], ["Ho", 0.5383, 0.1497, 0.9353], ["Al", 0.0769, 0.2679, 0.8853], ["O", 0.9492, 0.208, 0.8573], ["Ho", 0.9636, 0.0937, 0.6836], ["O", 0.522, 0.1208, 0.7885]]}, "structure_after_r2scan": {"lattice_angstrom": [[9.567, 5.524, 0.0], [-9.567, 5.524, 0.0], [0.0, 0.0, 45.941]], "sites_fractional": [["Ga", 0.9947, 0.5004, 0.6098], ["Ga", 0.1658, 0.8332, 0.6041], ["Ga", 0.0004, 0.001, 0.6135], ["Ga", 0.1607, 0.331, 0.6119], ["Ga", 0.3322, 0.6669, 0.6124], ["Ga", 0.3302, 0.1674, 0.6142], ["Ga", 0.5027, 0.5028, 0.6097], ["Ga", 0.6667, 0.8361, 0.6085], ["Ga", 0.5001, 0.0028, 0.6145], ["Ga", 0.666, 0.333, 0.6121], ["Ga", 0.8311, 0.6679, 0.6079], ["Ga", 0.8364, 0.1682, 0.612], ["N", 0.166, 0.666, 0.5965], ["N", 0.3339, 0.0025, 0.5984], ["N", 0.1664, 0.1672, 0.5977], ["N", 0.3321, 0.5001, 0.5978], ["N", 0.4964, 0.8359, 0.5977], ["N", 0.4988, 0.3319, 0.5979], ["N", 0.6659, 0.6683, 0.5949], ["N", 0.8356, 0.0017, 0.5968], ["N", 0.6656, 0.1659, 0.5982], ["N", 0.8293, 0.4998, 0.5957], ["N", 0.9996, 0.8344, 0.5964], ["N", 0.9995, 0.3367, 0.5966], ["Ga", 0.1668, 0.6649, 0.5537], ["Ga", 0.3362, 0.003, 0.5546], ["Ga", 0.1669, 0.1669, 0.5553], ["Ga", 0.3327, 0.4996, 0.555], ["Ga", 0.499, 0.8341, 0.555], ["Ga", 0.5, 0.3328, 0.5551], ["Ga", 0.6659, 0.6666, 0.5533], ["Ga", 0.8344, 0.001, 0.5547], ["Ga", 0.6669, 0.1665, 0.5554], ["Ga", 0.8322, 0.499, 0.5539], ["Ga", 0.9987, 0.8343, 0.5535], ["Ga", 1.0, 0.3331, 0.5545], ["N", 0.0, 0.5, 0.5403], ["N", 0.1667, 0.8333, 0.5403], ["N", 0.0, 0.0, 0.5403], ["N", 0.1667, 0.3333, 0.5403], ["N", 0.3333, 0.6667, 0.5403], ["N", 0.3333, 0.1667, 0.5403], ["N", 0.5, 0.5, 0.5403], ["N", 0.6667, 0.8333, 0.5403], ["N", 0.5, 0.0, 0.5403], ["N", 0.6667, 0.3333, 0.5403], ["N", 0.8333, 0.6667, 0.5403], ["N", 0.8333, 0.1667, 0.5403], ["Ga", 0.0, 0.5, 0.4977], ["Ga", 0.1667, 0.8333, 0.4977], ["Ga", 0.0, 0.0, 0.4977], ["Ga", 0.1667, 0.3333, 0.4977], ["Ga", 0.3333, 0.6667, 0.4977], ["Ga", 0.3333, 0.1667, 0.4977], ["Ga", 0.5, 0.5, 0.4977], ["Ga", 0.6667, 0.8333, 0.4977], ["Ga", 0.5, 0.0, 0.4977], ["Ga", 0.6667, 0.3333, 0.4977], ["Ga", 0.8333, 0.6667, 0.4977], ["Ga", 0.8333, 0.1667, 0.4977], ["N", 0.1667, 0.6667, 0.4837], ["N", 0.3333, 1.0, 0.4837], ["N", 0.1667, 0.1667, 0.4837], ["N", 0.3333, 0.5, 0.4837], ["N", 0.5, 0.8333, 0.4837], ["N", 0.5, 0.3333, 0.4837], ["N", 0.6667, 0.6667, 0.4837], ["N", 0.8333, 1.0, 0.4837], ["N", 0.6667, 0.1667, 0.4837], ["N", 0.8333, 0.5, 0.4837], ["N", 0.0, 0.8333, 0.4837], ["N", 1.0, 0.3333, 0.4837], ["Ga", 0.1667, 0.6667, 0.4411], ["Ga", 0.3333, 1.0, 0.4411], ["Ga", 0.1667, 0.1667, 0.4411], ["Ga", 0.3333, 0.5, 0.4411], ["Ga", 0.5, 0.8333, 0.4411], ["Ga", 0.5, 0.3333, 0.4411], ["Ga", 0.6667, 0.6667, 0.4411], ["Ga", 0.8333, 1.0, 0.4411], ["Ga", 0.6667, 0.1667, 0.4411], ["Ga", 0.8333, 0.5, 0.4411], ["Ga", 0.0, 0.8333, 0.4411], ["Ga", 1.0, 0.3333, 0.4411], ["N", 0.0, 0.5, 0.4272], ["N", 0.1667, 0.8333, 0.4272], ["N", 0.0, 0.0, 0.4272], ["N", 0.1667, 0.3333, 0.4272], ["N", 0.3333, 0.6667, 0.4272], ["N", 0.3333, 0.1667, 0.4272], ["N", 0.5, 0.5, 0.4272], ["N", 0.6667, 0.8333, 0.4272], ["N", 0.5, 0.0, 0.4272], ["N", 0.6667, 0.3333, 0.4272], ["N", 0.8333, 0.6667, 0.4272], ["N", 0.8333, 0.1667, 0.4272], ["Ga", 0.0, 0.5, 0.3846], ["Ga", 0.1667, 0.8333, 0.3846], ["Ga", 0.0, 0.0, 0.3846], ["Ga", 0.1667, 0.3333, 0.3846], ["Ga", 0.3333, 0.6667, 0.3846], ["Ga", 0.3333, 0.1667, 0.3846], ["Ga", 0.5, 0.5, 0.3846], ["Ga", 0.6667, 0.8333, 0.3846], ["Ga", 0.5, 0.0, 0.3846], ["Ga", 0.6667, 0.3333, 0.3846], ["Ga", 0.8333, 0.6667, 0.3846], ["Ga", 0.8333, 0.1667, 0.3846], ["N", 0.1667, 0.6667, 0.3707], ["N", 0.3333, 1.0, 0.3707], ["N", 0.1667, 0.1667, 0.3707], ["N", 0.3333, 0.5, 0.3707], ["N", 0.5, 0.8333, 0.3707], ["N", 0.5, 0.3333, 0.3707], ["N", 0.6667, 0.6667, 0.3707], ["N", 0.8333, 1.0, 0.3707], ["N", 0.6667, 0.1667, 0.3707], ["N", 0.8333, 0.5, 0.3707], ["N", 0.0, 0.8333, 0.3707], ["N", 1.0, 0.3333, 0.3707], ["H", 0.3333, 1.0, 0.3485], ["H", 0.1667, 0.1667, 0.3485], ["H", 0.3333, 0.5, 0.3485], ["H", 0.5, 0.8333, 0.3485], ["H", 0.6667, 0.6667, 0.3485], ["H", 0.6667, 0.1667, 0.3485], ["H", 0.8333, 0.5, 0.3485], ["H", 0.0, 0.8333, 0.3485], ["H", 1.0, 0.3333, 0.3485], ["Ga", 0.0009, 0.4988, 0.0033], ["Ga", 0.1673, 0.8339, 0.9981], ["Ga", 0.999, 0.9951, 0.9976], ["Ga", 0.1684, 0.3334, 0.0023], ["Ga", 0.3367, 0.6676, 0.0009], ["Ga", 0.3359, 0.1635, 0.9957], ["Ga", 0.5018, 0.4977, 0.9995], ["Ga", 0.6676, 0.8344, 0.998], ["Ga", 0.5008, 0.9983, 0.0025], ["Ga", 0.6658, 0.3328, 0.0005], ["Ga", 0.8346, 0.6652, 0.0003], ["Ga", 0.8356, 0.1667, 0.9996], ["N", 0.1702, 0.6686, 0.0137], ["N", 0.332, 0.9986, 0.0134], ["N", 0.1682, 0.1637, 0.0117], ["N", 0.3369, 0.5008, 0.0144], ["N", 0.5028, 0.8316, 0.0148], ["N", 0.4962, 0.3299, 0.0136], ["N", 0.6678, 0.6674, 0.0125], ["N", 0.8346, 0.9991, 0.0128], ["N", 0.67, 0.1672, 0.0139], ["N", 0.8331, 0.4982, 0.0149], ["N", 0.0008, 0.8321, 0.0137], ["N", 0.0006, 0.3316, 0.0151], ["Ga", 0.1679, 0.6683, 0.0565], ["Ga", 0.3323, 0.0001, 0.0559], ["Ga", 0.1673, 0.1651, 0.0554], ["Ga", 0.3344, 0.5005, 0.0567], ["Ga", 0.5009, 0.833, 0.0568], ["Ga", 0.4984, 0.3322, 0.056], ["Ga", 0.6668, 0.6672, 0.0558], ["Ga", 0.8336, 0.9996, 0.0557], ["Ga", 0.6678, 0.1673, 0.0565], ["Ga", 0.8326, 0.4997, 0.057], ["Ga", 0.0004, 0.8335, 0.056], ["Ga", 0.9996, 0.3325, 0.0572], ["N", 0.0, 0.5, 0.0705], ["N", 0.1667, 0.8333, 0.0705], ["N", 0.0, 0.0, 0.0705], ["N", 0.1667, 0.3333, 0.0705], ["N", 0.3333, 0.6667, 0.0705], ["N", 0.3333, 0.1667, 0.0705], ["N", 0.5, 0.5, 0.0705], ["N", 0.6667, 0.8333, 0.0705], ["N", 0.5, 0.0, 0.0705], ["N", 0.6667, 0.3333, 0.0705], ["N", 0.8333, 0.6667, 0.0705], ["N", 0.8333, 0.1667, 0.0705], ["Ga", 0.0, 0.5, 0.1131], ["Ga", 0.1667, 0.8333, 0.1131], ["Ga", 0.0, 0.0, 0.1131], ["Ga", 0.1667, 0.3333, 0.1131], ["Ga", 0.3333, 0.6667, 0.1131], ["Ga", 0.3333, 0.1667, 0.1131], ["Ga", 0.5, 0.5, 0.1131], ["Ga", 0.6667, 0.8333, 0.1131], ["Ga", 0.5, 0.0, 0.1131], ["Ga", 0.6667, 0.3333, 0.1131], ["Ga", 0.8333, 0.6667, 0.1131], ["Ga", 0.8333, 0.1667, 0.1131], ["N", 0.1667, 0.6667, 0.127], ["N", 0.3333, 1.0, 0.127], ["N", 0.1667, 0.1667, 0.127], ["N", 0.3333, 0.5, 0.127], ["N", 0.5, 0.8333, 0.127], ["N", 0.5, 0.3333, 0.127], ["N", 0.6667, 0.6667, 0.127], ["N", 0.8333, 1.0, 0.127], ["N", 0.6667, 0.1667, 0.127], ["N", 0.8333, 0.5, 0.127], ["N", 0.0, 0.8333, 0.127], ["N", 1.0, 0.3333, 0.127], ["Ga", 0.1667, 0.6667, 0.1696], ["Ga", 0.3333, 1.0, 0.1696], ["Ga", 0.1667, 0.1667, 0.1696], ["Ga", 0.3333, 0.5, 0.1696], ["Ga", 0.5, 0.8333, 0.1696], ["Ga", 0.5, 0.3333, 0.1696], ["Ga", 0.6667, 0.6667, 0.1696], ["Ga", 0.8333, 1.0, 0.1696], ["Ga", 0.6667, 0.1667, 0.1696], ["Ga", 0.8333, 0.5, 0.1696], ["Ga", 0.0, 0.8333, 0.1696], ["Ga", 1.0, 0.3333, 0.1696], ["N", 0.0, 0.5, 0.1835], ["N", 0.1667, 0.8333, 0.1835], ["N", 0.0, 0.0, 0.1835], ["N", 0.1667, 0.3333, 0.1835], ["N", 0.3333, 0.6667, 0.1835], ["N", 0.3333, 0.1667, 0.1835], ["N", 0.5, 0.5, 0.1835], ["N", 0.6667, 0.8333, 0.1835], ["N", 0.5, 0.0, 0.1835], ["N", 0.6667, 0.3333, 0.1835], ["N", 0.8333, 0.6667, 0.1835], ["N", 0.8333, 0.1667, 0.1835], ["Ga", 0.0, 0.5, 0.2261], ["Ga", 0.1667, 0.8333, 0.2261], ["Ga", 0.0, 0.0, 0.2261], ["Ga", 0.1667, 0.3333, 0.2261], ["Ga", 0.3333, 0.6667, 0.2261], ["Ga", 0.3333, 0.1667, 0.2261], ["Ga", 0.5, 0.5, 0.2261], ["Ga", 0.6667, 0.8333, 0.2261], ["Ga", 0.5, 0.0, 0.2261], ["Ga", 0.6667, 0.3333, 0.2261], ["Ga", 0.8333, 0.6667, 0.2261], ["Ga", 0.8333, 0.1667, 0.2261], ["N", 0.1667, 0.6667, 0.2401], ["N", 0.3333, 1.0, 0.2401], ["N", 0.1667, 0.1667, 0.2401], ["N", 0.3333, 0.5, 0.2401], ["N", 0.5, 0.8333, 0.2401], ["N", 0.5, 0.3333, 0.2401], ["N", 0.6667, 0.6667, 0.2401], ["N", 0.8333, 1.0, 0.2401], ["N", 0.6667, 0.1667, 0.2401], ["N", 0.8333, 0.5, 0.2401], ["N", 0.0, 0.8333, 0.2401], ["N", 1.0, 0.3333, 0.2401], ["H", 0.3333, 1.0, 0.2623], ["H", 0.1667, 0.1667, 0.2623], ["H", 0.3333, 0.5, 0.2623], ["H", 0.5, 0.8333, 0.2623], ["H", 0.6667, 0.6667, 0.2623], ["H", 0.6667, 0.1667, 0.2623], ["H", 0.8333, 0.5, 0.2623], ["H", 0.0, 0.8333, 0.2623], ["H", 1.0, 0.3333, 0.2623], ["O", 0.7511, 0.451, 0.8132], ["O", 0.5498, 0.1075, 0.7159], ["O", 0.5063, 0.6139, 0.8721], ["O", 0.1155, 0.2805, 0.7801], ["O", 0.8105, 0.6548, 0.6483], ["O", 0.5409, 0.9739, 0.8487], ["O", 0.9588, 0.0366, 0.8112], ["O", 0.8736, 0.1917, 0.9594], ["O", 0.1819, 0.8818, 0.8124], ["Ho", 0.8888, 0.3635, 0.8238], ["Al", 0.8755, 0.4116, 0.8982], ["O", 0.0061, 0.9876, 0.6521], ["Ho", 0.6619, 0.4417, 0.8554], ["O", 0.299, 0.4703, 0.9117], ["O", 0.0551, 0.1374, 0.9083], ["Al", 0.3397, 0.5042, 0.9469], ["O", 0.6498, 0.6974, 0.7004], ["Al", 0.5267, 0.6267, 0.8325], ["Ho", 0.1404, 0.5062, 0.6778], ["O", 0.9846, 0.5262, 0.6492], ["O", 0.651, 0.8068, 0.6477], ["O", 0.7352, 0.1421, 0.8112], ["Al", 0.3927, 0.1751, 0.8685], ["Ho", 0.2558, 0.7309, 0.7378], ["Al", 0.5662, 0.1012, 0.8223], ["O", 0.4899, 0.496, 0.9585], ["O", 0.7199, 0.9891, 0.6946], ["O", 0.5308, 0.2179, 0.8434], ["O", 0.8472, 0.2873, 0.7163], ["Ho", 0.1512, 0.0094, 0.9258], ["O", 0.9195, 0.3569, 0.7743], ["Al", 0.1023, 0.4326, 0.7812], ["O", 0.6705, 0.3609, 0.7517], ["Ho", 0.3757, 0.0978, 0.6963], ["Ho", 0.5403, 0.3547, 0.7898], ["O", 0.4214, 0.307, 0.7122], ["O", 0.8124, 0.5451, 0.6996], ["O", 0.9454, 0.5841, 0.9132], ["Ho", 0.2597, 0.7237, 0.8151], ["O", 0.9872, 0.9754, 0.9576], ["O", 0.2627, 0.8147, 0.8602], ["O", 0.101, 0.1842, 0.7217], ["Al", 0.3686, 0.4408, 0.8812], ["O", 0.5238, 0.5201, 0.6503], ["O", 0.2274, 0.0784, 0.8528], ["Ho", 0.9664, 0.0568, 0.7604], ["O", 0.7666, 0.9097, 0.8886], ["O", 0.507, 0.4621, 0.8274], ["O", 0.2509, 0.5461, 0.7606], ["Ho", 0.9531, 0.7371, 0.7951], ["O", 0.8316, 0.6512, 0.7526], ["Al", 0.6915, 0.742, 0.8755], ["O", 0.4358, 0.6833, 0.8125], ["O", 0.3752, 0.8436, 0.7766], ["Ho", 0.3442, 0.3649, 0.6737], ["O", 0.6606, 0.8545, 0.9574], ["Ho", 0.6674, 0.4924, 0.9323], ["Ho", 0.1679, 0.2015, 0.8201], ["Al", 0.0159, 0.354, 0.9475], ["O", 0.9897, 0.3505, 0.9095], ["O", 0.8572, 0.1762, 0.651], ["O", 0.3091, 0.2068, 0.7845], ["O", 0.9719, 0.7418, 0.8443], ["Ho", 0.2842, 0.9991, 0.7741], ["O", 0.8846, 0.4829, 0.8641], ["Ho", 0.6324, 0.5086, 0.7268], ["O", 0.3371, 0.135, 0.9556], ["O", 0.6428, 0.3286, 0.9613], ["O", 0.0822, 0.6173, 0.7089], ["O", 0.7175, 0.9068, 0.7562], ["Al", 0.6725, 0.6751, 0.6632], ["O", 0.1369, 0.811, 0.958], ["Al", 0.94, 0.6785, 0.8805], ["O", 0.1744, 0.3775, 0.9627], ["Ho", 0.4984, 0.7218, 0.767], ["O", 0.0054, 0.4992, 0.9623], ["O", 0.3692, 0.6721, 0.9599], ["O", 0.0746, 0.6672, 0.77], ["Ho", 0.8496, 0.0118, 0.93], ["O", 0.0707, 0.8512, 0.8924], ["Al", 0.9983, 0.6483, 0.9479], ["O", 0.1528, 0.3325, 0.652], ["Al", 0.4988, 0.8388, 0.945], ["O", 0.4626, 0.7774, 0.7221], ["Al", 0.8323, 0.5172, 0.6637], ["O", 0.11, 0.499, 0.8163], ["O", 0.3155, 0.6696, 0.6524], ["Al", 0.148, 0.8871, 0.8522], ["O", 0.4534, 0.3399, 0.8862], ["Ho", 0.9967, 0.7994, 0.7238], ["O", 0.9017, 0.9223, 0.7156], ["O", 0.6955, 0.3303, 0.9059], ["Al", 0.7219, 0.8669, 0.7188], ["Al", 0.4218, 0.9186, 0.8784], ["O", 0.2364, 0.9252, 0.7248], ["O", 0.2838, 0.4732, 0.7034], ["Ho", 0.9048, 0.4887, 0.74], ["Ho", 0.2781, 0.36, 0.7438], ["O", 0.2135, 0.3374, 0.8612], ["O", 0.3917, 0.0575, 0.8946], ["O", 0.839, 0.6367, 0.9605], ["O", 0.697, 0.3496, 0.6521], ["Ho", 0.7091, 0.1835, 0.6809], ["O", 0.3371, 0.1749, 0.654], ["O", 0.7023, 0.7648, 0.837], ["O", 0.5028, 0.9826, 0.9631], ["O", 0.7551, 0.6318, 0.8889], ["O", 0.4912, 0.8904, 0.9102], ["Ho", 0.686, 0.1745, 0.7546], ["Ho", 0.7881, 0.0089, 0.8394], ["Ho", 0.5045, 0.8302, 0.677], ["O", 0.5041, 0.5162, 0.7619], ["O", 0.5003, 0.0074, 0.6553], ["O", 0.0482, 0.9193, 0.7649], ["Ho", 0.5224, 0.143, 0.9336], ["Al", 0.0617, 0.2665, 0.884], ["O", 0.9272, 0.2164, 0.8579], ["Ho", 0.9611, 0.099, 0.6827], ["O", 0.5118, 0.1308, 0.788]]}, "definitions": "The barrier for holes is the channel's valence edge less the insulator's, and that for electrons is the insulator's conduction edge less the channel's. By our own rule, the glass's valence edge passes over one filled level for every 20 anions, which in oxides usually puts it 0.2 to 0.7 eV under the highest, and with nitrogen can put it further. Its conduction edge passes over up to as many empty levels that are spread over fewer than ten atoms.", "run_times": ["r²SCAN and HSE06 on the channel's crystal in our DFT code (4 atoms): 11 s on 16 vCPUs (Intel Xeon).", "melt, quench and vibrations of the glass with PET-MAD, 6 runs (105 atoms): 2,509 to 5,559 s each on 4 vCPUs (AMD EPYC).", "r²SCAN relaxation of the glass in our DFT code, 6 runs (105 atoms): 148 to 268 s each on 16 vCPUs (AMD EPYC, Intel Xeon).", "levels of the glass in our DFT code, once with HSE06 and twice with dielectric-dependent PBE0, 6 runs (105 atoms): 164 to 646 s each on 16 vCPUs (AMD EPYC, Intel Xeon).", "melt and quench of the insulator on the channel with PET-MAD, 10 runs (287 atoms): 1,121 to 1,244 s each on 16 vCPUs (AMD EPYC).", "r²SCAN relaxation of the stack in our DFT code, 10 runs (377 atoms): 334 to 867 s each on 16 vCPUs (AMD EPYC, Intel Xeon)."]}